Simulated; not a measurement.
{"formula": "BeSiAsP", "space_group": "I2_12_12_1", "property": "point defect", "of": {"defect": "Cr on Be's site"}, "method": {"name": "r²SCAN supercell at one k-point, searched from several starting structures in PBEsol, corrected for its size, and set against HSE06's band edges", "program": "VASP 6.6.1, with our DFT code for the band edges and the permittivity, and pydefect 0.10.1 for the correction", "known_error": "Twenty-nine levels of Ti to Cu, nearly all in tetrahedral semiconductors, were 0.2 eV from measured ones on average, but both in gaps of over 3.5 eV were 0.8 too high; formation energies were 0.5 eV off for Schottky and Frenkel pairs, nearly all in halides, and a like calculation of neutral oxygen vacancies was 0.8 eV off."}, "notes": ["Charges from +4 to −2 were calculated, in a supercell of 48 atoms whose images lie 9.8 Å apart. There, at one mean-value k-point, away from Γ, VASP relaxed 38 defect structures with PBEsol, and then, with r²SCAN, the best at each charge that the defect held. A relaxation stops, often at its first step in the second functional, once it is predicted to gain under 4 meV more in the first or 8 meV in the second, and that gain is counted. One that runs out of steps may have up to 50 meV left. The size correction (after Kumagai and Oba) uses a static permittivity of 10.1 to 10.5 by axis.", "Where Cr has a partly filled d or f shell, its levels are less sure, since r²SCAN misplaces such a shell.", "Only the nearest neighbours are listed, so longer bonds may be left out.", "The remaining notes are on the crystal's structure and ground state.", "The gap in r²SCAN is typically 20 to 30% too narrow, by our tests."], "caution": "Some of these results are doubtful; see the notes after them.", "structure": {"cell": {"a": 5.221, "b": 5.233, "c": 10.416}, "sites": [["Be", "4c", 0, 0.25, 0.119], ["Si", "4c", 0, 0.25, 0.6213], ["As", "4a", 0.7692, 0, 0.25], ["P", "4b", 0.25, 0.0107, 0]], "relaxed_in": "r²SCAN", "starting_structure": "a calculated one from the Open Quantum Materials Database"}, "values": {"host_band_gap_eV": 1.53, "stable_charges": [1, 0, -1], "transition_levels": [{"charges": "+1/0", "above_valence_band_eV": 0.76, "below_conduction_band_eV": 0.77}, {"charges": "0/-1", "above_valence_band_eV": 1.37, "below_conduction_band_eV": 0.16}], "formation_energy_with_fermi_level_at_valence_band_top_eV": {"+2": 0.74, "+1": 0.72, "0": 1.48, "-1": 2.85}, "formation_energy_with_fermi_level_in_mid_gap_eV": 1.48, "growth_for_these_energies": {"favours_the_defect": "most", "chemical_potentials_from_elements_at_0_K_eV": {"Cr": -0.65, "Be": -0.76}, "in_equilibrium_with": ["the phases into which the crystal would decompose, in its place", "solid BeSiAs₂ from the Materials Project", "solid BeSiP₂ from the Materials Project", "solid SiAs (structure by analogy)", "solid CrP from the Materials Project"]}, "unpaired_electrons": {"+1": 3, "0": 4, "-1": 5}, "capture_of_a_carrier": {"charge_before": 1, "captures": "electron", "zero_phonon_line_eV": 0.77, "relaxation_energy_eV": 0.1, "mean_phonon_energy_meV": 41, "huang_rhys_factor": 2.5, "classical_barrier_to_nonradiative_capture_eV": 1.08, "emission_peak_if_radiative_eV": 0.66, "emission_width_at_300_K_eV": 0.19}}, "ground_state": {"method": "r²SCAN", "program": "our DFT code", "energy_above_hull_meV_per_atom": 8, "magnetic_order": "none"}, "notes_on_the_results": {"notes": ["Aligned by the mean electrostatic potential, HSE06's valence-band top lies 0.27 eV below r²SCAN's, and its conduction-band bottom 0.09 eV above r²SCAN's, whose gap is 1.17 eV with the supercell's settings. Unless it is said below, a deep level stays put while those edges move, so its depth changes by that edge's shift.", "At a charge of +1, with three unpaired electrons and 86% of the atoms' spin on one Cr, it has 2 P at 2.32 Å and 2 As at 2.43 Å, where Be had 2 P at 2.19 Å and 2 As at 2.24 Å. At a charge of 0, with four unpaired electrons and 90% of the atoms' spin on one Cr, it has 2 P at 2.33 Å and 2 As at 2.46 Å, where Be had 2 P at 2.19 Å and 2 As at 2.24 Å. At a charge of −1, with five unpaired electrons and 90% of the atoms' spin on one Cr, it has 2 P at 2.35 Å and 2 As at 2.46 Å, where Be had 2 P at 2.19 Å and 2 As at 2.24 Å.", "These energies put the crystal 8 meV per atom above its competing phases of other formulas, which is within the functional's error, so it is taken as level with them, which narrows the chemical potentials' range or fixes them.", "At a charge of +1 the defect can capture an electron from the conduction-band bottom, which frees 0.77 eV. The atoms then move, by 1.2 amu^½ Å in mass-weighted distance, and give 0.10 eV to phonons, so the emission peaks at 0.66 eV. Of that relaxation, 0.02 eV is the correction for the cell's size, mostly for the ions' polarisation beyond it. The motion and its forces are only those within the cell. By the forces that set off that motion, the phonons' mean energy is 41 meV, and so the Huang–Rhys factor is 2.5. That makes the band 0.15 eV wide at half its height in the cold, and 0.19 eV at 300 K. The two states' parabolas cross 1.1 eV up, which is the classical barrier to capture without light. Any error in HSE06's gap passes into these energies. Stiff modes rule the phonons' mean energy, so the Huang–Rhys factor is a lower bound. This isn't the light of a transition within Cr's own d or f shells, which wasn't calculated. In our tests in GaN, this method's emission peaks were 0.15 to 0.9 eV too low.", "With the Fermi level at the valence-band top, the formation energy is 4.03 eV at a charge of +4. By these runs that charge is never stable, and in a larger cell the defect may not keep it.", "Another form of this crystal is 5 meV per atom lower, so this one may be unstable to a distortion that this supercell can't hold."]}, "run_times": {"this_property": ["Our DFT code, r²SCAN single point (8 atoms, 72 k-points): 6 s on 4 vCPUs (AMD EPYC).", "Our DFT code, HSE06 single point with band energies, 2 runs (8 atoms, 5×5×5 k-mesh): 47 s (bands at 2 k-points) and 49 s (bands at 1 k-point) on 16 vCPUs (AMD EPYC).", "Our DFT code, r²SCAN single point with band energies (8 atoms, 128 k-points, bands at 4 k-points): 9 s on 4 vCPUs (AMD EPYC).", "Our DFT code, r²SCAN DFPT Γ-point phonons, permittivity and Born charges with their ground state (8 atoms, 144 k-points, 9×9×9 k-mesh for the density and further k-points of its own for the field's response): 36 s on 16 vCPUs (AMD EPYC).", "pydefect, finite-size charge corrections, 38 runs: 2 to 3 s each on 4 vCPUs (AMD EPYC), summing to 84 s.", "Its runs, timed or not, include those on the perfect crystal, and any on an element, but not those behind its hull of competing phases."]}}